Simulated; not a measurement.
{"series": "dissociative adsorption, as the crystal changes (reaction: GaCl₃(g) → GaCl₂* + Cl*; face: (001)-β2(2×4); cover of the other sites: none; at the two atoms of one dimer (bare As and bare As))", "what_changes": "the crystal", "about": "These values are gathered from the members' own records, and the series may have further members that aren't given here. A pair of members is compared in the methods that have both. The methods disagree on it if two put it in opposite orders, each by more than any stated margin, and it's otherwise too close to tell if one is within that margin. Signs are counted likewise. A percentage is null where the mean size is within the margin. Agreement between methods doesn't show that they're right.", "quantities": [{"quantity": "the adsorption energy, in eV", "methods_and_checks": ["Plane-wave PAW DFT on slabs in the DFT code, with no zero-point terms. A learned potential proposed the structures, r²SCAN+rVV10 converged them, and any other method is a single point on those. This sort of step missed our check against measurements. Against 3 measured activation energies of hydrides' and HCl's sticking on Si(001) and Ge(001), with zero-point terms added and the lowest of our mechanisms for each, r²SCAN+rVV10 was off by 0.33 eV on average (98% of their mean size), and too low in each. On the same structures the error was 0.26 eV (77%) in HSE06-D3(BJ), 0.21 eV (62%) in rev-vdW-DF2, 0.19 eV (57%) in RPBE. An apparent activation energy of sticking is only a rough measure of the saddle's energy from the gas. RPBE has no dispersion term, so can put a state that dispersion binds, as it does a large adsorbed molecule, far too high. The methods' agreement is therefore also counted without it."], "members": [{"member": "GaAs", "r²SCAN+rVV10": -1.65, "HSE06-D3(BJ)": -1.85, "rev-vdW-DF2": -1.41, "RPBE": -0.67, "ωB97M-V": -1.68}, {"member": "InAs", "note": "Its own record lists a doubt. ", "r²SCAN+rVV10": -1.76, "HSE06-D3(BJ)": -1.93, "rev-vdW-DF2": -1.49, "RPBE": -0.75}], "agreement": {"margin": 0.03, "all methods but RPBE": {"on_each_member's_sign": {"agree": 2, "disagree": 0}, "on_each_pair's_order": {"agree": 1, "disagree": 0}}, "all methods": {"on_each_member's_sign": {"agree": 2, "disagree": 0}, "on_each_pair's_order": {"agree": 1, "disagree": 0}}, "HSE06-D3(BJ) against r²SCAN+rVV10": {"on_each_member's_sign": {"agree": 2, "disagree": 0}, "on_each_pair's_order": {"agree": 1, "disagree": 0}, "mean_difference": -0.185, "mean_absolute_difference_as_percent_of_the_mean_size": 10.9, "mean_absolute_difference_in_changes_between_members_as_percent_of_their_mean_size": 27.3}, "rev-vdW-DF2 against r²SCAN+rVV10": {"on_each_member's_sign": {"agree": 2, "disagree": 0}, "on_each_pair's_order": {"agree": 1, "disagree": 0}, "mean_difference": 0.255, "mean_absolute_difference_as_percent_of_the_mean_size": 15.0, "mean_absolute_difference_in_changes_between_members_as_percent_of_their_mean_size": 27.3}, "RPBE against r²SCAN+rVV10": {"on_each_member's_sign": {"agree": 2, "disagree": 0}, "on_each_pair's_order": {"agree": 1, "disagree": 0}, "mean_difference": 0.995, "mean_absolute_difference_as_percent_of_the_mean_size": 58.4, "mean_absolute_difference_in_changes_between_members_as_percent_of_their_mean_size": 27.3}}}, {"quantity": "the reaction energy, in eV", "methods_and_checks": ["Plane-wave PAW DFT on slabs in the DFT code, with no zero-point terms. A learned potential proposed the structures, r²SCAN+rVV10 converged them, and any other method is a single point on those. This sort of step missed our check against measurements. Against 3 measured activation energies of hydrides' and HCl's sticking on Si(001) and Ge(001), with zero-point terms added and the lowest of our mechanisms for each, r²SCAN+rVV10 was off by 0.33 eV on average (98% of their mean size), and too low in each. On the same structures the error was 0.26 eV (77%) in HSE06-D3(BJ), 0.21 eV (62%) in rev-vdW-DF2, 0.19 eV (57%) in RPBE. An apparent activation energy of sticking is only a rough measure of the saddle's energy from the gas. RPBE has no dispersion term, so can put a state that dispersion binds, as it does a large adsorbed molecule, far too high. The methods' agreement is therefore also counted without it."], "members": [{"member": "GaAs", "r²SCAN+rVV10": -0.82, "HSE06-D3(BJ)": -1.07, "rev-vdW-DF2": -0.7, "RPBE": 0.24, "ωB97M-V": -0.87}, {"member": "InAs", "note": "Its own record lists a doubt. ", "r²SCAN+rVV10": -0.67, "HSE06-D3(BJ)": -0.92, "rev-vdW-DF2": -0.58, "RPBE": 0.38}], "agreement": {"margin": 0.03, "all methods but RPBE": {"on_each_member's_sign": {"agree": 2, "disagree": 0}, "on_each_pair's_order": {"agree": 1, "disagree": 0}}, "all methods": {"on_each_member's_sign": {"agree": 0, "disagree": 2}, "on_each_pair's_order": {"agree": 1, "disagree": 0}}, "HSE06-D3(BJ) against r²SCAN+rVV10": {"on_each_member's_sign": {"agree": 2, "disagree": 0}, "on_each_pair's_order": {"agree": 1, "disagree": 0}, "mean_difference": -0.25, "mean_absolute_difference_as_percent_of_the_mean_size": 33.6, "mean_absolute_difference_in_changes_between_members_as_percent_of_their_mean_size": 0.0}, "rev-vdW-DF2 against r²SCAN+rVV10": {"on_each_member's_sign": {"agree": 2, "disagree": 0}, "on_each_pair's_order": {"agree": 1, "disagree": 0}, "mean_difference": 0.105, "mean_absolute_difference_as_percent_of_the_mean_size": 14.1, "mean_absolute_difference_in_changes_between_members_as_percent_of_their_mean_size": 20.0}, "RPBE against r²SCAN+rVV10": {"on_each_member's_sign": {"agree": 0, "disagree": 2}, "on_each_pair's_order": {"agree": 1, "disagree": 0}, "mean_difference": 1.06, "mean_absolute_difference_as_percent_of_the_mean_size": 141.6, "mean_absolute_difference_in_changes_between_members_as_percent_of_their_mean_size": 6.7}}}]}